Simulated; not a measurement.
{"formula": "GdCo3B2", "space_group": "P6/mmm", "property": "plasma frequency and Fermi velocity", "method": {"name": "r²SCAN", "program": "The DFT code and BoltzTraP2 26.3.1", "known_error": "In our tests on 28 metals, its plasma frequencies missed the measured ones by 13% in the median and were mostly too high, most of all in the magnets Fe and FeSn, at 1.7 and 2.6 times the measured."}, "notes": ["BoltzTraP2 interpolated the bands from 693 irreducible k-points. The sums over the Fermi surface are at 300 K, without spin–orbit coupling, averaged over magnetic domains. The plasma frequency is Drude's, unscreened. All electrons are taken to have one mean free path λ, which isn't calculated. Correlations that make electrons heavier are left out.", "These are the figures of the magnetic order that is given, and can change much with that order.", "The remaining notes are on the crystal's structure and ground state.", "r²SCAN puts the magnetic metals Cr, Fe and Co too low in energy beside many of their compounds, so one that has been made can seem unstable, most of all where that element is among its competing phases.", "A non-collinear magnetic order, of which none was calculated, may be lower.", "r²SCAN can give a metal moments that are too large, or that the real one lacks, and can choose the wrong order."], "caution": "The crystal's structure or ground state is in some doubt; see the notes after the results.", "values": {"plasma_frequency_eV": 3.06, "rms_fermi_velocity_1e5_m_per_s": 3.26, "resistivity_times_mean_free_path_1e-16_ohm_m2": 19.1, "lowest_plasma_frequency_eV": 2.09, "highest_plasma_frequency_eV": 4.4, "resistivity_times_mean_free_path_along_best_axis_1e-16_ohm_m2": 9.5, "resistivity_times_mean_free_path_along_worst_axis_1e-16_ohm_m2": 38.8}, "structure": {"cell": {"a": 5.062, "c": 2.936}, "sites": [["Gd", "1a", 0, 0, 0], ["Co", "3g", 0.5, 0, 0.5], ["B", "2c", "1/3", "2/3", 0]], "relaxed_in": "r²SCAN", "starting_structure": "a measured one from the Crystallography Open Database"}, "ground_state": {"method": "r²SCAN", "program": "dft", "energy_above_hull_meV_per_atom": 36, "magnetic_order": "antiferromagnetic", "kind_of_order_is_decided_in_this_method": false}, "notes_on_the_results": {"notes": ["The plasma frequency is 2.09 eV in the ab plane and 4.40 along c, with a root mean square of 3.06. On their own k-mesh, these sums have 0.37 states per eV and atom at the Fermi level.", "The resistivity times λ is 38.8 × 10⁻¹⁶ Ω m² in the ab plane and 9.50 along c, with a harmonic mean of 19.1.", "The remaining notes are on the crystal's structure and ground state.", "The magnetic order is undecided, since the lowest states are too close to rank with confidence."]}, "run_times": {"this_property": ["r²SCAN single point with band energies, 6 runs (12 atoms, 850 k-points, spin-polarised): from 32 s (bands at 112 k-points) to 61 s (bands at 320 k-points) on 16 vCPUs (AMD EPYC), summing to 4.7 min.", "BoltzTraP2, band interpolation and Boltzmann transport, 3 runs (12 atoms, 10 bands): from 4 s (112 irreducible k-points) to 6 s (693 irreducible k-points) on 4 vCPUs (AMD EPYC), summing to 14 s.", "Together these used 76 vCPU-minutes."]}}